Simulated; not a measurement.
{"material": "amorphous Si₀.₉B₀.₁O₁.₉₅ on monolayer WSe₂", "family": "amorphous insulators on monolayer channels", "design": {"channel": "WSe2", "host": "Si", "guest": "B", "share": 0.1, "nitrogen": 0}, "what": "one periodic stack of amorphous Si₀.₉B₀.₁O₁.₉₅ and monolayer WSe₂, with two interfaces", "formula": "W12B4H8O90Se24Si40", "method": "A stack is periodic, with one perfect trigonal prismatic sheet of 12 formula units between the two faces of a film of the insulator. The film was melted and quenched alone by the learned potential PET-MAD, with every mass set to 25 u, and four hydrogens on each face, which extra anions balance (two H₂O in an oxide). Restraints kept it within 21 Å, the anions apart, and each hydrogen on an anion near its face. That potential, with D3's dispersion, laid the sheet on the film and set the stack's height. Then r²SCAN+rVV10 relaxed its atoms for up to about eight steps at Γ, and r²SCAN at one other k-point lined up the sheet and the film's middle by the potentials at their atoms. The insulator's edges are medians over 6 cells of the glass alone, which PET-MAD quenched and r²SCAN relaxed. They are from PBE0 with 1/ε∞ of exact exchange, in one snapshot of PET-MAD's zero-point and 300 K vibrations. The sheet is cut from the 2H crystal, as r²SCAN+rVV10 relaxes that. Its edges are the free sheet's in HSE06, each moved as spin–orbit coupling moves r²SCAN's. The code is our DFT code, but for the crystal, the spin–orbit shifts and the glass's ε∞, which are VASP's.", "check_against_measurements": {"summary": "This method failed its check, against 20 barriers for holes by photoemission on MoS₂ and WS₂ of one or more layers. A change of insulator was 1.31 eV off (root mean square), where 0.5 was allowed and predicting no change gives 1.28. The values were 1.0 eV off, and the worst, one each of TiO₂ and ZnO, 2.5 eV. Three changes of channel on silica were 0.95 eV off, against 0.57. Six conduction edges by internal photoemission were from 0.4 eV too low to 1.4 eV too high. These figures are from before hydrogen was tethered to the anions in the melt. The channel's gap, which the barrier for electrons subtracts, is unchecked, as are the density, the permittivity and the bonds.", "properties": {}}, "caveats": ["The barriers rest on the dipoles of the film's faces, which the potential and the assumed amount of hydrogen set, and the standard errors leave that out. The potential feels no long-range field, and nothing keeps a film unpolarised. So a stack's barriers are for the film's middle, between faces whose own can differ by 2 eV. An insulator that is grown on a sheet may meet it quite differently, and its screening of the sheet's gap isn't included.", "A stack has a gap if r²SCAN gives it over 0.3 eV at its one k-point. The others are averaged in, and the mean is unsound if they are the majority.", "By our own rule, a cell is partly crystallised if its cations' strongest Bragg peak is over half a perfect crystal's. Glassy ones have 0.15 to 0.4 of it, and some lie between.", "The hybrid's gaps of these glasses can miss those of real films by about 2 eV either way. Silica's is 9.9 eV against a measured 8.9 (Afanas'ev and Stesmans, 2000).", "The quick quench leaves defects in some films, such as molecules of water, or silicon with under four anions."], "against_photoemission": "This very pair wasn't compared. In the check's SiO₂ on multilayer WSe₂, the insulator's conduction edge over the channel's valence edge is 0.41 eV below one group's measured value. This design may miss by another amount.", "this_stack": {"electron_barrier_ev": 2.545, "hole_barrier_ev": 5.712, "r2scan_gap_at_one_k_point_ev": 2.284}, "mean_of_all_stacks": {"electron_barrier_ev": 2.631, "hole_barrier_ev": 5.627, "percent_with_a_gap": 93.75}, "partly_crystallised": false, "strongest_bragg_peak_of_the_cations": 0.178, "closest_pair_across_without_hydrogen": {"atoms": "Se–O", "angstrom": 3.03}, "hydrogens_on_no_anion": 0, "oxygens_with_two_or_more_hydrogens": 0, "silicons_with_under_four_anions": 0, "quench_ps": 13.8, "structure_from_learned_potential": {"lattice_angstrom": [[11.424, 0.0, 0.0], [-5.712, 9.894, 0.0], [0.0, 0.0, 27.82]], "sites_fractional": [["W", 0.1744, 0.6699, 0.0607], ["Se", 0.8411, 0.3363, 0.0012], ["Se", 0.8401, 0.3359, 0.1205], ["W", 0.341, 0.003, 0.0604], ["Se", 0.0074, 0.6688, 0.0009], ["Se", 0.0072, 0.6702, 0.1202], ["W", 0.1736, 0.169, 0.0602], ["Se", 0.8401, 0.8358, 0.0006], ["Se", 0.8408, 0.8365, 0.1201], ["W", 0.3409, 0.5046, 0.0607], ["Se", 0.007, 0.1702, 0.001], ["Se", 0.0077, 0.169, 0.1198], ["W", 0.5071, 0.8363, 0.0607], ["Se", 0.1738, 0.5031, 0.001], ["Se", 0.174, 0.5032, 0.1206], ["W", 0.5082, 0.3365, 0.0606], ["Se", 0.1745, 0.0028, 0.0007], ["Se", 0.1732, 0.0027, 0.1194], ["W", 0.6734, 0.6696, 0.0606], ["Se", 0.3408, 0.3369, 0.0015], ["Se", 0.3403, 0.3363, 0.1197], ["W", 0.8398, 0.0025, 0.0604], ["Se", 0.5074, 0.67, 0.0008], ["Se", 0.5075, 0.6703, 0.1207], ["W", 0.674, 0.1693, 0.0605], ["Se", 0.3406, 0.8363, 0.0007], ["Se", 0.3407, 0.837, 0.1205], ["W", 0.8405, 0.5027, 0.0607], ["Se", 0.5075, 0.1699, 0.0006], ["Se", 0.5078, 0.1696, 0.1199], ["W", 0.007, 0.836, 0.0601], ["Se", 0.6742, 0.503, 0.0008], ["Se", 0.6739, 0.503, 0.1204], ["W", 0.0073, 0.3367, 0.0609], ["Se", 0.6735, 0.0026, 0.0006], ["Se", 0.6742, 0.0032, 0.1204], ["O", 0.8088, 0.8548, 0.5459], ["B", 0.1347, 0.1462, 0.7243], ["Si", 0.8298, 0.145, 0.276], ["O", 0.5787, 0.8349, 0.7512], ["Si", 0.59, 0.0876, 0.384], ["Si", 0.2521, 0.5633, 0.4777], ["Si", 0.6928, 0.8333, 0.5078], ["Si", 0.9038, 0.4994, 0.8452], ["Si", 0.2604, 0.2049, 0.3374], ["Si", 0.1142, 0.0265, 0.8582], ["O", 0.8788, 0.2087, 0.4897], ["O", 0.1748, 0.2107, 0.6118], ["O", 0.8894, 0.9612, 0.3798], ["O", 0.1662, 0.4587, 0.3422], ["O", 0.2134, 0.9747, 0.8788], ["O", 0.4149, 0.0083, 0.2498], ["O", 0.8007, 0.8019, 0.7557], ["O", 0.699, 0.035, 0.6605], ["Si", 0.8497, 0.7437, 0.5622], ["O", 0.8674, 0.3781, 0.4353], ["O", 0.9168, 0.5436, 0.6328], ["O", 0.0967, 0.2334, 0.7428], ["O", 0.402, 0.3852, 0.7938], ["O", 0.277, 0.1123, 0.2974], ["B", 0.5623, 0.972, 0.6527], ["O", 0.8596, 0.7558, 0.4325], ["O", 0.0903, 0.6269, 0.7064], ["O", 0.0985, 0.4374, 0.4801], ["O", 0.149, 0.6473, 0.3914], ["O", 0.7816, 0.9186, 0.4619], ["O", 0.896, 0.1744, 0.2227], ["O", 0.4955, 0.0231, 0.3372], ["O", 0.168, 0.5176, 0.7725], ["O", 0.346, 0.667, 0.7023], ["Si", 0.5006, 0.7371, 0.3165], ["B", 0.4337, 0.4574, 0.2946], ["Si", 0.8506, 0.6316, 0.4628], ["O", 0.5063, 0.9358, 0.6081], ["O", 0.0284, 0.0308, 0.9046], ["O", 0.3068, 0.5552, 0.4241], ["O", 0.1215, 0.2104, 0.3313], ["O", 0.8966, 0.3628, 0.5695], ["Si", 0.2089, 0.0301, 0.4337], ["O", 0.6419, 0.7333, 0.6791], ["Si", 0.0544, 0.3002, 0.3482], ["Si", 0.1492, 0.727, 0.4399], ["O", 0.649, 0.2511, 0.3862], ["O", 0.8873, 0.6198, 0.8176], ["O", 0.4921, 0.4379, 0.5536], ["O", 0.7082, 0.1258, 0.5624], ["Si", 0.6158, 0.6405, 0.6329], ["O", 0.517, 0.8511, 0.2768], ["O", 0.0059, 0.817, 0.579], ["Si", 0.7906, 0.5085, 0.7756], ["O", 0.593, 0.8868, 0.5241], ["Si", 0.9356, 0.9373, 0.7731], ["O", 0.4482, 0.4119, 0.25], ["O", 0.8851, 0.041, 0.7895], ["Si", 0.9675, 0.325, 0.4514], ["O", 0.2576, 0.1334, 0.3879], ["Si", 0.8154, 0.394, 0.6117], ["O", 0.9276, 0.2661, 0.3128], ["O", 0.6089, 0.2541, 0.4776], ["O", 0.1562, 0.9143, 0.2352], ["Si", 0.5341, 0.3819, 0.6017], ["O", 0.3698, 0.7083, 0.3467], ["O", 0.4648, 0.0242, 0.5262], ["O", 0.6306, 0.451, 0.781], ["Si", 0.4831, 0.5737, 0.5411], ["O", 0.7833, 0.2918, 0.6567], ["O", 0.0539, 0.5204, 0.8542], ["O", 0.0104, 0.2711, 0.4044], ["O", 0.5946, 0.6703, 0.5009], ["O", 0.5478, 0.5976, 0.7605], ["Si", 0.3093, 0.3381, 0.8412], ["O", 0.7317, 0.4944, 0.4381], ["Si", 0.9027, 0.9131, 0.433], ["O", 0.9993, 0.6495, 0.4616], ["Si", 0.8633, 0.2168, 0.547], ["O", 0.06, 0.004, 0.4506], ["Si", 0.8199, 0.182, 0.677], ["O", 0.3136, 0.7912, 0.7637], ["Si", 0.2976, 0.0503, 0.2481], ["O", 0.3335, 0.1045, 0.4716], ["O", 0.6348, 0.8015, 0.3497], ["O", 0.0512, 0.0087, 0.7314], ["O", 0.4166, 0.2344, 0.6192], ["O", 0.3367, 0.1651, 0.2071], ["O", 0.4766, 0.5932, 0.2964], ["O", 0.1934, 0.8813, 0.4254], ["O", 0.8305, 0.4616, 0.8974], ["O", 0.5469, 0.4813, 0.6463], ["O", 0.7103, 0.0504, 0.3799], ["O", 0.4772, 0.9399, 0.6912], ["O", 0.5223, 0.6578, 0.5921], ["O", 0.9636, 0.9793, 0.6324], ["O", 0.4113, 0.3659, 0.886], ["B", 0.5279, 0.4786, 0.7782], ["O", 0.3388, 0.547, 0.5203], ["Si", 0.0435, 0.8931, 0.631], ["O", 0.3804, 0.365, 0.3312], ["Si", 0.2477, 0.5902, 0.3762], ["O", 0.8214, 0.3944, 0.8001], ["Si", 0.4406, 0.8177, 0.7279], ["Si", 0.953, 0.194, 0.7694], ["Si", 0.7606, 0.9548, 0.3538], ["O", 0.8457, 0.2029, 0.7341], ["O", 0.9603, 0.2016, 0.6558], ["O", 0.9529, 0.1535, 0.5663], ["Si", 0.1156, 0.4419, 0.8233], ["O", 0.013, 0.919, 0.8186], ["Si", 0.5264, 0.999, 0.2823], ["Si", 0.2171, 0.6421, 0.7362], ["Si", 0.6462, 0.7431, 0.7372], ["Si", 0.0115, 0.134, 0.616], ["O", 0.7577, 0.6717, 0.6088], ["O", 0.1973, 0.1782, 0.8353], ["Si", 0.7125, 0.3444, 0.4345], ["Si", 0.9608, 0.6267, 0.6828], ["O", 0.6779, 0.1204, 0.2683], ["O", 0.8115, 0.0072, 0.2995], ["O", 0.9973, 0.7803, 0.6728], ["O", 0.8374, 0.5563, 0.7213], ["Si", 0.4747, 0.1029, 0.477], ["O", 0.2333, 0.4262, 0.8497], ["Si", 0.2665, 0.1618, 0.6414], ["O", 0.8199, 0.6368, 0.5195], ["O", 0.2504, 0.1923, 0.6977], ["O", 0.9897, 0.2912, 0.8152], ["O", 0.6734, 0.3791, 0.593], ["O", 0.4987, 0.025, 0.4318], ["O", 0.2464, 0.7045, 0.4783], ["O", 0.2033, 0.0001, 0.6343], ["Si", 0.5664, 0.9902, 0.5551], ["H", 0.3804, 0.2565, 0.2203], ["H", 0.1635, 0.8458, 0.2177], ["H", 0.4865, 0.4856, 0.2274], ["H", 0.9888, 0.1967, 0.2207], ["H", 0.9691, 0.0656, 0.8977], ["H", 0.3775, 0.3583, 0.9183], ["H", 0.7408, 0.4491, 0.8975], ["H", 0.237, 0.9256, 0.8565]]}, "structure_after_r2scan": {"lattice_angstrom": [[11.424, 0.0, 0.0], [-5.712, 9.894, 0.0], [0.0, 0.0, 27.82]], "sites_fractional": [["W", 0.1769, 0.6647, 0.0608], ["Se", 0.8439, 0.3307, 0.001], ["Se", 0.8433, 0.3314, 0.1212], ["W", 0.3437, 0.9981, 0.0608], ["Se", 0.0104, 0.6641, 0.0005], ["Se", 0.0103, 0.665, 0.1206], ["W", 0.1766, 0.1631, 0.0605], ["Se", 0.843, 0.8312, 0.0005], ["Se", 0.8438, 0.8309, 0.1207], ["W", 0.3434, 0.4991, 0.0607], ["Se", 0.0095, 0.1654, 0.0014], ["Se", 0.0113, 0.1641, 0.1205], ["W", 0.5104, 0.8314, 0.061], ["Se", 0.1762, 0.498, 0.0007], ["Se", 0.1773, 0.4987, 0.1211], ["W", 0.5111, 0.3311, 0.0607], ["Se", 0.1777, 0.9974, 0.0004], ["Se", 0.1755, 0.9964, 0.1202], ["W", 0.6769, 0.6645, 0.0607], ["Se", 0.3433, 0.3312, 0.0014], ["Se", 0.3435, 0.3318, 0.12], ["W", 0.8429, 0.9973, 0.061], ["Se", 0.5103, 0.6651, 0.0007], ["Se", 0.5103, 0.6644, 0.121], ["W", 0.6772, 0.1644, 0.061], ["Se", 0.3437, 0.8314, 0.0009], ["Se", 0.3434, 0.8315, 0.121], ["W", 0.8437, 0.4976, 0.0607], ["Se", 0.5107, 0.1644, 0.0006], ["Se", 0.511, 0.1647, 0.1208], ["W", 0.0101, 0.831, 0.0602], ["Se", 0.6772, 0.4979, 0.0007], ["Se", 0.677, 0.4979, 0.1208], ["W", 0.0104, 0.332, 0.0613], ["Se", 0.6767, 0.9977, 0.0009], ["Se", 0.6768, 0.9978, 0.1212], ["O", 0.8026, 0.8568, 0.5469], ["B", 0.1332, 0.1413, 0.7247], ["Si", 0.8286, 0.1474, 0.2762], ["O", 0.5771, 0.8331, 0.7515], ["Si", 0.5893, 0.0898, 0.3845], ["Si", 0.2483, 0.5644, 0.478], ["Si", 0.688, 0.8335, 0.5077], ["Si", 0.9101, 0.5036, 0.8452], ["Si", 0.2604, 0.2081, 0.3381], ["Si", 0.1171, 0.0289, 0.8576], ["O", 0.8754, 0.209, 0.4888], ["O", 0.1779, 0.2164, 0.6136], ["O", 0.8912, 0.9686, 0.3807], ["O", 0.1661, 0.4621, 0.3419], ["O", 0.2206, 0.9797, 0.8748], ["O", 0.4128, 0.0079, 0.2513], ["O", 0.7981, 0.7986, 0.7565], ["O", 0.6971, 0.0363, 0.6622], ["Si", 0.8466, 0.7466, 0.5615], ["O", 0.8658, 0.3807, 0.4349], ["O", 0.9143, 0.5444, 0.6315], ["O", 0.0941, 0.2301, 0.7405], ["O", 0.4062, 0.3809, 0.7929], ["O", 0.2784, 0.1153, 0.299], ["B", 0.5611, 0.9725, 0.6534], ["O", 0.8596, 0.7596, 0.4311], ["O", 0.0944, 0.631, 0.7025], ["O", 0.0944, 0.4389, 0.4809], ["O", 0.1482, 0.6496, 0.3915], ["O", 0.7796, 0.9187, 0.4624], ["O", 0.8904, 0.1747, 0.2226], ["O", 0.4934, 0.0219, 0.3386], ["O", 0.1592, 0.5117, 0.7689], ["O", 0.3468, 0.6654, 0.7014], ["Si", 0.503, 0.7397, 0.3178], ["B", 0.4257, 0.4584, 0.2953], ["Si", 0.8497, 0.6357, 0.4617], ["O", 0.5067, 0.9373, 0.6086], ["O", 0.0438, 0.0376, 0.9064], ["O", 0.3029, 0.5551, 0.4247], ["O", 0.1214, 0.2135, 0.3316], ["O", 0.8935, 0.3631, 0.5683], ["Si", 0.2084, 0.033, 0.4344], ["O", 0.642, 0.7344, 0.6789], ["Si", 0.0543, 0.3033, 0.3478], ["Si", 0.1482, 0.7297, 0.4398], ["O", 0.6461, 0.2531, 0.3862], ["O", 0.8954, 0.6248, 0.8171], ["O", 0.4876, 0.4376, 0.5537], ["O", 0.7141, 0.1205, 0.5639], ["Si", 0.6148, 0.6414, 0.6327], ["O", 0.5186, 0.8532, 0.2782], ["O", 0.0034, 0.8214, 0.5775], ["Si", 0.7967, 0.5133, 0.7758], ["O", 0.5862, 0.8853, 0.5234], ["Si", 0.9323, 0.9359, 0.7738], ["O", 0.4181, 0.4077, 0.2496], ["O", 0.8791, 0.0399, 0.786], ["Si", 0.9654, 0.327, 0.451], ["O", 0.2559, 0.1376, 0.3893], ["Si", 0.8129, 0.3948, 0.6105], ["O", 0.9266, 0.2686, 0.3133], ["O", 0.6089, 0.2597, 0.4776], ["O", 0.1517, 0.9095, 0.2415], ["Si", 0.5323, 0.3825, 0.6014], ["O", 0.3715, 0.7106, 0.348], ["O", 0.4702, 0.0338, 0.5278], ["O", 0.6377, 0.4589, 0.781], ["Si", 0.4796, 0.5742, 0.5412], ["O", 0.7788, 0.2919, 0.6553], ["O", 0.06, 0.5228, 0.8524], ["O", 0.0115, 0.2757, 0.4043], ["O", 0.5909, 0.6701, 0.5008], ["O", 0.544, 0.5949, 0.7592], ["Si", 0.3096, 0.3356, 0.8394], ["O", 0.7314, 0.4984, 0.437], ["Si", 0.9026, 0.9169, 0.4333], ["O", 0.9978, 0.6523, 0.4613], ["Si", 0.8659, 0.2185, 0.5463], ["O", 0.0592, 0.0056, 0.4521], ["Si", 0.8184, 0.185, 0.6763], ["O", 0.3104, 0.7859, 0.7632], ["Si", 0.2938, 0.0477, 0.2499], ["O", 0.3334, 0.1061, 0.4724], ["O", 0.6363, 0.8062, 0.3517], ["O", 0.0501, 0.0046, 0.7324], ["O", 0.4171, 0.235, 0.6196], ["O", 0.3277, 0.1577, 0.2079], ["O", 0.4814, 0.5961, 0.299], ["O", 0.1926, 0.8842, 0.4256], ["O", 0.8414, 0.4668, 0.8977], ["O", 0.5468, 0.4824, 0.6459], ["O", 0.7117, 0.0558, 0.3809], ["O", 0.4743, 0.937, 0.6915], ["O", 0.5205, 0.6585, 0.5922], ["O", 0.9652, 0.9846, 0.6318], ["O", 0.4076, 0.3596, 0.8847], ["B", 0.53, 0.4785, 0.7776], ["O", 0.3352, 0.548, 0.5208], ["Si", 0.0425, 0.8959, 0.6297], ["O", 0.3808, 0.3682, 0.333], ["Si", 0.2472, 0.5924, 0.3763], ["O", 0.8254, 0.3982, 0.8003], ["Si", 0.4389, 0.815, 0.728], ["Si", 0.9526, 0.1947, 0.768], ["Si", 0.7615, 0.9598, 0.3544], ["O", 0.8492, 0.2115, 0.7329], ["O", 0.957, 0.2045, 0.6535], ["O", 0.9641, 0.1633, 0.5642], ["Si", 0.1171, 0.4413, 0.8213], ["O", 0.0063, 0.9195, 0.8203], ["Si", 0.5251, 0.9999, 0.2833], ["Si", 0.2156, 0.6398, 0.7342], ["Si", 0.6445, 0.7414, 0.7372], ["Si", 0.0144, 0.1398, 0.6153], ["O", 0.7561, 0.6724, 0.6081], ["O", 0.1936, 0.1779, 0.832], ["Si", 0.7112, 0.3479, 0.4339], ["Si", 0.9618, 0.6289, 0.6813], ["O", 0.6763, 0.1234, 0.2705], ["O", 0.8115, 0.0105, 0.3002], ["O", 0.9955, 0.7817, 0.671], ["O", 0.8425, 0.5591, 0.7211], ["Si", 0.4762, 0.1076, 0.4777], ["O", 0.2388, 0.4294, 0.8457], ["Si", 0.2671, 0.1624, 0.642], ["O", 0.8177, 0.642, 0.5181], ["O", 0.2506, 0.1865, 0.6987], ["O", 0.9916, 0.2895, 0.8145], ["O", 0.6715, 0.3806, 0.5914], ["O", 0.5002, 0.0285, 0.4332], ["O", 0.2439, 0.7063, 0.4785], ["O", 0.2027, 0.0013, 0.6326], ["Si", 0.5674, 0.9919, 0.5557], ["H", 0.3646, 0.2499, 0.2196], ["H", 0.153, 0.8373, 0.2242], ["H", 0.4542, 0.4783, 0.2257], ["H", 0.9804, 0.1906, 0.2176], ["H", 0.9896, 0.08, 0.9041], ["H", 0.3727, 0.3486, 0.9171], ["H", 0.7533, 0.4571, 0.9011], ["H", 0.2446, 0.9313, 0.8524]]}, "definitions": "The barrier for holes is the channel's valence edge less the insulator's, and that for electrons is the insulator's conduction edge less the channel's. By our own rule, the glass's valence edge passes over one filled level for every 20 anions, which in oxides usually puts it 0.2 to 0.7 eV under the highest, and with nitrogen can put it further. Its conduction edge passes over up to as many empty levels that are spread over fewer than ten atoms.", "run_times": ["r²SCAN and HSE06 on the channel in our DFT code, 2 runs (3 to 12 atoms): 24 to 45 s each on 16 vCPUs (AMD EPYC, Intel Xeon).", "melt, quench and vibrations of the glass with PET-MAD, 6 runs (118 atoms): 2,269 to 2,342 s each on 4 vCPUs (AMD EPYC).", "r²SCAN relaxation of the glass in our DFT code, 6 runs (118 atoms): 123 to 298 s each on 16 vCPUs (AMD EPYC).", "levels of the glass in our DFT code, once with HSE06 and twice with dielectric-dependent PBE0, 6 runs (118 atoms): 240 to 403 s each on 16 vCPUs (AMD EPYC, Intel Xeon).", "melt and quench of the film with PET-MAD, 16 runs (142 atoms): 2,464 to 4,456 s each on 4 vCPUs (AMD EPYC).", "relaxation of the sheet on the film with PET-MAD and D3, 16 runs (178 atoms): 464 to 859 s each on 4 vCPUs (AMD EPYC).", "r²SCAN+rVV10 relaxation of the stack in our DFT code, 16 runs (178 atoms): 74 to 267 s each on 16 vCPUs (AMD EPYC, Intel Xeon)."]}